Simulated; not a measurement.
{"fragment": "CCHCHC", "formula": "C4H2", "face": "Rh(100)", "about": "Part of a network of reactions for the thermal atomic layer deposition of Rh on itself. The slab was cut from the crystal at rev-vdW-DF2's lattice (a = 3.811 Å), and is 7.6 Å thick, with its lowest 60% of atoms held. In rev-vdW-DF2 its surface energy is 14% above that of the lowest face that was tried, (111). In rev-vdW-DF2's tests of this slab with Cl, CO and an adatom, a finer k-mesh than the energies' moved an energy of adsorption by up to 0.01 eV (0.6%), a wider cell (where the site was the same) by 0.007 eV (0.4%), and more held layers by 0.02 eV (1.1%), where the percentages are of those energies' mean size.", "method": "Plane-wave PAW DFT. rev-vdW-DF2 made the structures and vibrations, from starts that learned potentials proposed, and r²SCAN+rVV10, optB88-vdW and RPBE are single points on those structures. optB88-vdW is close kin to rev-vdW-DF2, so their agreement shows little, and RPBE has no dispersion, so it binds large fragments too weakly. A star marks what is adsorbed. Each fragment is alone in its cell on a clean face, where a film that grows is crowded and rough. Energies are electronic, with no zero-point energy unless they say so. The slab is Rh80, with its lowest 48 atoms held, in a cell of 1.16 nm² by 22.5 Å, with a dipole correction. Its k-mesh is 2×2 shifted for structures and 3×3 for energies, which are extrapolated from a Gaussian smearing of 0.2 eV. Each energy had a search for lower electronic states. rev-vdW-DF2's also tested for a magnet, and the other methods have spin only where it found one. Free molecules and solids were relaxed in rev-vdW-DF2 too, in cells and meshes of their own, and each method has one cutoff for them and the slab. Atoms count as bonded within 1.22 times the sum of their covalent radii plus 0.1 Å, and hollows of different stacking aren't told apart. Wavenumbers are with the slab held still, so by the reduced mass the stretch of a bond to one of its atoms is too low, by up to about half where that atom is much the lighter.", "search": "The learned potential PET-MAD relaxed 112 starts, which were made by docking it at random sites. It then tried 64 changes to the lowest. Another learned potential relaxed 144 more starts. DFT relaxed 2 of the proposed structures.", "known_errors": ["Against 9 binding energies of H, O and small molecules on Ru, Rh and Ir, derived from measurements, the mean absolute error was 0.33 eV (29% of the mean size) in rev-vdW-DF2, 0.49 (43%) in r²SCAN+rVV10, 0.33 (29%) in optB88-vdW and 0.29 (25%) in RPBE. In rev-vdW-DF2, all of them were too strong. RPBE's error is mostly that of NH₃ and two alkanes, which it binds too weakly or not at all. In rev-vdW-DF2, 7 differences between them of over 0.2 eV (0.61 on average) were 25% off, and 100% had the right sign. So rev-vdW-DF2 missed our pass mark (0.2 eV and 25%, with differences under 50% off and 85% right in sign). Trends between faces are barely tested. No measured case had a halogen, a precursor or a large ligand, or was on Mo or a compound.", "A random 75 early fragments were searched again, about three times as hard and from another seed. In rev-vdW-DF2 that found a state over 0.1 eV lower (3% of a mean formation energy) in 6 of them, by at most 0.8 eV. The larger ones among them had had about 50 to 65 starts on PET-MAD, where later ones have 112."], "first_starts_that_became_something_else_on_PET-MAD": {"CCHCC* + H*": 8, "CHCCHC*": 1}, "formation_energy_eV": {"reaction": "4 CH4(g) → CCHCHC* + 7 H2(g)", "rev-vdW-DF2": 3.5, "r²SCAN+rVV10": 3.82, "optB88-vdW": 3.71, "RPBE": 4.95, "range": "1.45 eV, 36% of their mean size (0.32 eV without RPBE)", "signs": "agree"}, "in_rev-vdW-DF2": {"bonded": "C to 4 Rh (×2); C to 1 Rh (×2)", "bonds_to_the_slab_Å": {"C1–Rh(s)": [2.05, 2.1, 2.15, 2.2], "C2–Rh(s)": [2.23], "C4–Rh(s)": [2.23], "C6–Rh(s)": [2.05, 2.1, 2.15, 2.2]}, "own_bonds_Å": {"C1–C2": 1.45, "C2–H3": 1.09, "C2–C4": 1.44, "C4–H5": 1.09, "C4–C6": 1.45}, "bader_charge_e": -0.73, "bader_charges_e": {"C1": -0.39, "C2": -0.05, "H3": 0.07, "C4": -0.05, "H5": 0.07, "C6": -0.39}, "work_function_eV": {"clean": 5.37, "with_it": 4.92}, "d_band_centre_of_the_bonded_atoms_when_clean_eV": -1.69, "largest_move_of_a_slab_atom_Å": 0.22, "wavenumbers_cm-1": "235 237 263 325 368 372 456 459 719 805 880 1019 1086 1126 1276 1320 3044 3057", "poses_and_their_eV_above_it_on_the_structures_mesh": [["C to 4 Rh (×2); C to 1 Rh (×2)", 0.0], ["C to 4 Rh (×2); C to 1 Rh (×2)", 1.38]], "structure_Å": "C1 0.00 0.00 1.01; C2 -0.65 0.66 2.12; H3 -1.21 0.10 2.88; C4 -0.65 2.09 2.12; H5 -1.21 2.64 2.88; C6 0.00 2.75 1.01; Rh(s) 1.28 -1.30 0.08; Rh(s) 1.26 1.37 0.04; Rh(s) -1.39 -1.33 0.05; Rh(s) -1.52 1.37 0.19; Rh(s) 1.28 4.04 0.08; Rh(s) -1.39 4.08 0.05"}, "run_times": ["a search for a fragment's poses with the learned potential PET-MAD (86 atoms): 622 s on 16 vCPUs (Intel Xeon).", "relaxations with a learned potential, and not DFT (86 atoms): 29 s on one shared H100.", "rev-vdW-DF2 relaxation of a slab, 3 runs (80 to 86 atoms): 67 to 114 s each on 16 vCPUs (AMD EPYC, Intel Xeon).", "rev-vdW-DF2 single point on a slab, with a search for lower electronic states, 3 runs (80 to 86 atoms): 26 to 531 s each on 16 vCPUs (AMD EPYC).", "r²SCAN+rVV10 single point on a slab, with a search for lower electronic states, 2 runs (80 to 86 atoms): 309 to 381 s each on 16 vCPUs (Intel Xeon).", "optB88-vdW single point on a slab, with a search for lower electronic states, 2 runs (80 to 86 atoms): 53 to 98 s each on 16 vCPUs (AMD EPYC, Intel Xeon).", "RPBE single point on a slab, with a search for lower electronic states, 2 runs (80 to 86 atoms): 41 to 50 s each on 16 vCPUs (AMD EPYC, Intel Xeon).", "rev-vdW-DF2 force constants of an adsorbate by finite differences in the DFT code (86 atoms): 1,498 s on 16 vCPUs (Intel Xeon)."]}